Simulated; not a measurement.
{"material": "amorphous Sc₀.₉Mg₀.₁O₁.₄₅ on GaN", "family": "amorphous insulators on GaN and silicon carbide", "design": {"channel": "GaN", "host": "Sc", "guest": "Mg", "share": 0.1, "nitrogen": 0}, "what": "one cell of amorphous Sc₀.₉Mg₀.₁O₁.₄₅", "formula": "Mg4Sc40O64", "method": "Quenched from the melt with the learned potential PET-MAD, which also gave the vibrations, and relaxed with its cell in r²SCAN (our DFT code). The gap with vibrations is from one snapshot, so its difference from the gap at rest is noisy. A gap is at Γ. It passes over one filled level for every 20 anions, and up to as many empty ones that are spread over fewer than ten atoms. Our DFT code is version 0.2.0, and VASP is version 6.6.1, in our patched build r10. PET-MAD gives forces in two ways, as the gradient of its energy and by a quicker direct prediction, which needn't agree with it. This cell was quenched with the gradient, and the glasses in the method's own check against measurements with the direct forces. The optical permittivity is from r²SCAN in VASP.", "check_against_measurements": {"summary": "Barriers for holes were compared with 18 photoemission values from three groups, mostly of simple oxides on GaN. A change of insulator within one group's values was 0.63 eV off, against 1.03 eV for predicting no change, but among the metal oxides alone it was hardly better than predicting no change. Barriers for electrons failed the same check (1.6 eV off, no better than no change), and oxynitrides, the interface's own dipole and the other properties are unchecked.", "properties": {"barrier for holes": {"bar": "missed, with an error in a change of 0.63 eV, where 0.5 was allowed and predicting no change gives 1.03", "least_change_taken_as_resolved": "0.65 eV"}}, "failed": {"barrier for electrons": "an error in a change of 1.63 eV, against a bar of 0.50 and 1.60 for predicting no change"}}, "known_limit": "Against 12 measured cases on GaN and SiC, ten of this method's conduction edges were within about 0.8 eV, as often high as low. MgO's was about 3 eV too low, and that of an oxide of Al and Ti 1.5 eV too high. So a change in the barrier for electrons between insulators was no better than predicting none.", "caveats": ["By our own rule, a cell is partly crystallised if its cations' strongest Bragg peak is over half a perfect crystal's. Glassy ones have 0.15 to 0.4 of it, and some lie between.", "The hybrid's gaps of these glasses can miss those of real films by about 2 eV either way. Silica's is 9.9 eV against a measured 8.9 (Afanas'ev and Stesmans, 2000), and MgO's barriers on GaN are 2.3 eV for holes and 0.1 for electrons, against a measured 1.2 and 2.8 (Supardan and colleagues, 2019)."], "quench_ps": 14.1, "partly_crystallised": false, "density_g_cm3": 3.731, "optical_permittivity_zz": 4.148, "gap_ev": {"r2scan": 4.27, "hse06": 5.443, "dielectric_dependent_pbe0": 6.115, "dielectric_dependent_pbe0_with_vibrations": 5.724}, "cations": {"Mg": {"anions_around": 5.25, "median_bond_angstrom": 2.06}, "Sc": {"anions_around": 6.05, "median_bond_angstrom": 2.121}}, "largest_force_left_ev_angstrom": 0.031, "structure_from_learned_potential": {"lattice_angstrom": [[10.922, 0.0, 0.0], [0.0, 10.922, 0.0], [0.0, 0.0, 10.922]], "sites_fractional": [["Sc", 0.1365, 0.8457, 0.3966], ["Mg", 0.0829, 0.1846, 0.4881], ["Sc", 0.4054, 0.5053, 0.6053], ["O", 0.1734, 0.0303, 0.0323], ["Sc", 0.9023, 0.8744, 0.5559], ["O", 0.6209, 0.026, 0.3222], ["Sc", 0.574, 0.024, 0.9463], ["Sc", 0.9453, 0.4162, 0.9824], ["O", 0.7296, 0.2847, 0.1949], ["O", 0.8388, 0.4988, 0.1318], ["O", 0.3825, 0.6472, 0.2346], ["Sc", 0.1356, 0.1886, 0.9426], ["O", 0.272, 0.636, 0.5118], ["O", 0.0171, 0.478, 0.2904], ["O", 0.529, 0.2049, 0.8214], ["O", 0.084, 0.3597, 0.8646], ["Sc", 0.1186, 0.4046, 0.6847], ["O", 0.9781, 0.2876, 0.1207], ["Mg", 0.6359, 0.0837, 0.6817], ["Sc", 0.1341, 0.5562, 0.4066], ["Mg", 0.6124, 0.4246, 0.4545], ["Sc", 0.775, 0.5983, 0.8192], ["O", 0.6989, 0.9149, 0.6309], ["O", 0.1561, 0.5804, 0.7657], ["Sc", 0.9525, 0.0556, 0.3258], ["O", 0.6431, 0.4761, 0.8875], ["O", 0.9213, 0.5915, 0.9279], ["Sc", 0.9741, 0.6365, 0.1525], ["Sc", 0.2778, 0.0019, 0.1924], ["O", 0.4911, 0.559, 0.4526], ["O", 0.5657, 0.6078, 0.0545], ["O", 0.125, 0.6926, 0.2801], ["O", 0.489, 0.8447, 0.518], ["O", 0.6542, 0.0998, 0.0906], ["O", 0.729, 0.0441, 0.839], ["Sc", 0.4103, 0.7182, 0.4035], ["O", 0.337, 0.8542, 0.0829], ["Sc", 0.8714, 0.3302, 0.5613], ["O", 0.6139, 0.8734, 0.0472], ["Sc", 0.4889, 0.5851, 0.8871], ["Sc", 0.5007, 0.7566, 0.1255], ["O", 0.016, 0.2412, 0.6509], ["O", 0.9692, 0.1104, 0.9399], ["O", 0.3305, 0.627, 0.977], ["O", 0.1737, 0.856, 0.8008], ["Sc", 0.3763, 0.998, 0.4758], ["Sc", 0.8195, 0.1789, 0.0581], ["O", 0.1175, 0.5188, 0.0756], ["O", 0.0953, 0.9551, 0.2467], ["O", 0.8821, 0.7247, 0.7134], ["O", 0.0236, 0.4727, 0.546], ["Sc", 0.7302, 0.6511, 0.3091], ["Sc", 0.4469, 0.4705, 0.26], ["O", 0.0808, 0.7636, 0.0451], ["O", 0.8749, 0.0275, 0.1589], ["O", 0.4155, 0.6628, 0.7168], ["O", 0.6422, 0.7231, 0.8128], ["O", 0.9535, 0.9819, 0.7027], ["O", 0.7576, 0.2183, 0.6569], ["O", 0.0222, 0.7331, 0.5062], ["Sc", 0.0075, 0.9431, 0.0563], ["Sc", 0.6629, 0.4495, 0.0892], ["O", 0.9048, 0.8585, 0.9302], ["O", 0.8048, 0.4735, 0.6863], ["Sc", 0.2402, 0.7247, 0.6759], ["Sc", 0.8834, 0.6048, 0.5621], ["Sc", 0.3152, 0.2604, 0.4017], ["O", 0.8102, 0.302, 0.914], ["O", 0.4867, 0.102, 0.586], ["O", 0.4081, 0.0874, 0.0199], ["O", 0.2458, 0.3053, 0.0414], ["O", 0.2818, 0.3629, 0.5972], ["O", 0.2443, 0.884, 0.5708], ["Sc", 0.6605, 0.3402, 0.7673], ["Sc", 0.2351, 0.6954, 0.121], ["Sc", 0.3843, 0.213, 0.6836], ["Sc", 0.1439, 0.004, 0.6678], ["O", 0.3809, 0.1102, 0.3085], ["O", 0.2543, 0.1324, 0.5448], ["O", 0.4993, 0.347, 0.1148], ["Sc", 0.2251, 0.484, 0.9277], ["O", 0.5975, 0.7814, 0.29], ["O", 0.8396, 0.7504, 0.2037], ["O", 0.313, 0.8764, 0.3383], ["O", 0.2455, 0.1185, 0.8003], ["O", 0.4953, 0.3158, 0.3654], ["Sc", 0.7173, 0.929, 0.1864], ["Sc", 0.8855, 0.1368, 0.7788], ["Mg", 0.7889, 0.8755, 0.7981], ["Sc", 0.4186, 0.2693, 0.9735], ["O", 0.2679, 0.4315, 0.3213], ["O", 0.461, 0.9285, 0.8171], ["O", 0.5435, 0.3869, 0.6292], ["O", 0.6274, 0.506, 0.2646], ["O", 0.8323, 0.9404, 0.397], ["O", 0.793, 0.4562, 0.4384], ["Sc", 0.0197, 0.7388, 0.8658], ["Sc", 0.8664, 0.3703, 0.2805], ["O", 0.1518, 0.2194, 0.3236], ["O", 0.0468, 0.9984, 0.4859], ["Sc", 0.1383, 0.3586, 0.1974], ["Sc", 0.536, 0.8139, 0.6997], ["Sc", 0.6573, 0.891, 0.4458], ["Sc", 0.565, 0.1814, 0.2409], ["O", 0.7635, 0.7191, 0.4784], ["Sc", 0.3038, 0.9543, 0.9168], ["O", 0.9154, 0.2277, 0.4076], ["O", 0.3836, 0.4178, 0.8504]]}, "structure_after_r2scan": {"lattice_angstrom": [[10.986, -0.185, 0.172], [-0.185, 10.859, 0.206], [0.172, 0.206, 10.901]], "sites_fractional": [["Sc", 0.1367, 0.8478, 0.3963], ["Mg", 0.0766, 0.1861, 0.4933], ["Sc", 0.4074, 0.5076, 0.606], ["O", 0.1718, 0.0233, 0.0269], ["Sc", 0.9006, 0.8851, 0.5594], ["O", 0.6058, 0.0248, 0.3307], ["Sc", 0.5724, 0.026, 0.95], ["Sc", 0.951, 0.4171, 0.9804], ["O", 0.7272, 0.2825, 0.197], ["O", 0.846, 0.4945, 0.1246], ["O", 0.3782, 0.6477, 0.2359], ["Sc", 0.138, 0.1842, 0.9363], ["O", 0.2743, 0.6353, 0.5115], ["O", 0.0202, 0.4727, 0.2906], ["O", 0.529, 0.2028, 0.8238], ["O", 0.0894, 0.3571, 0.863], ["Sc", 0.1188, 0.4095, 0.6822], ["O", 0.9734, 0.283, 0.1274], ["Mg", 0.635, 0.0852, 0.6849], ["Sc", 0.1453, 0.5471, 0.4004], ["Mg", 0.6078, 0.4204, 0.4522], ["Sc", 0.7759, 0.5991, 0.8154], ["O", 0.6984, 0.9186, 0.6357], ["O", 0.1641, 0.5789, 0.7632], ["Sc", 0.9615, 0.0643, 0.3213], ["O", 0.6443, 0.4723, 0.8922], ["O", 0.9258, 0.5844, 0.9092], ["Sc", 0.977, 0.6317, 0.1653], ["Sc", 0.2825, 0.0005, 0.1838], ["O", 0.4981, 0.5634, 0.4509], ["O", 0.5538, 0.5924, 0.0659], ["O", 0.1278, 0.6904, 0.2818], ["O", 0.4859, 0.8442, 0.523], ["O", 0.6509, 0.0981, 0.0956], ["O", 0.7278, 0.0437, 0.8415], ["Sc", 0.4157, 0.7223, 0.3993], ["O", 0.3387, 0.8507, 0.0782], ["Sc", 0.8728, 0.3383, 0.559], ["O", 0.6196, 0.8728, 0.0478], ["Sc", 0.4932, 0.5817, 0.8891], ["Sc", 0.4997, 0.7521, 0.1204], ["O", 0.0129, 0.2481, 0.6517], ["O", 0.9689, 0.1101, 0.942], ["O", 0.3342, 0.626, 0.9757], ["O", 0.1783, 0.8539, 0.7979], ["Sc", 0.383, 0.9996, 0.4703], ["Sc", 0.8212, 0.1781, 0.0615], ["O", 0.116, 0.5154, 0.0699], ["O", 0.0956, 0.955, 0.2453], ["O", 0.8787, 0.7332, 0.7124], ["O", 0.0228, 0.4815, 0.5457], ["Sc", 0.7208, 0.6499, 0.3216], ["Sc", 0.4523, 0.4749, 0.2478], ["O", 0.0794, 0.7601, 0.0458], ["O", 0.8728, 0.0246, 0.1625], ["O", 0.42, 0.6612, 0.7166], ["O", 0.6386, 0.7196, 0.8209], ["O", 0.9561, 0.9868, 0.7075], ["O", 0.7579, 0.2234, 0.661], ["O", 0.0135, 0.7459, 0.5045], ["Sc", 0.0035, 0.9375, 0.0614], ["Sc", 0.6693, 0.4442, 0.0885], ["O", 0.903, 0.854, 0.9352], ["O", 0.7974, 0.4778, 0.6828], ["Sc", 0.2502, 0.7254, 0.6743], ["Sc", 0.8827, 0.6142, 0.5582], ["Sc", 0.3095, 0.2588, 0.3943], ["O", 0.8142, 0.3019, 0.9151], ["O", 0.4883, 0.0999, 0.5879], ["O", 0.4044, 0.0845, 0.0239], ["O", 0.2442, 0.3013, 0.0388], ["O", 0.2796, 0.3674, 0.5962], ["O", 0.2425, 0.8864, 0.565], ["Sc", 0.6604, 0.3421, 0.766], ["Sc", 0.2345, 0.6915, 0.1168], ["Sc", 0.3914, 0.2174, 0.6771], ["Sc", 0.1475, 0.0028, 0.665], ["O", 0.3758, 0.115, 0.3002], ["O", 0.257, 0.1352, 0.5417], ["O", 0.5009, 0.3389, 0.115], ["Sc", 0.2282, 0.4825, 0.9227], ["O", 0.5938, 0.7816, 0.2903], ["O", 0.8447, 0.7392, 0.2179], ["O", 0.3178, 0.8783, 0.3346], ["O", 0.2494, 0.1173, 0.797], ["O", 0.4892, 0.3166, 0.3656], ["Sc", 0.7064, 0.9361, 0.1927], ["Sc", 0.8864, 0.1404, 0.781], ["Mg", 0.7866, 0.8762, 0.8072], ["Sc", 0.4183, 0.2687, 0.9744], ["O", 0.268, 0.4286, 0.3106], ["O", 0.4654, 0.9277, 0.8215], ["O", 0.5367, 0.3785, 0.6292], ["O", 0.6328, 0.4983, 0.2645], ["O", 0.8294, 0.9538, 0.4004], ["O", 0.7922, 0.4642, 0.4359], ["Sc", 0.0183, 0.7435, 0.8653], ["Sc", 0.8629, 0.3697, 0.2803], ["O", 0.1423, 0.2138, 0.3236], ["O", 0.0472, 0.0027, 0.4852], ["Sc", 0.1348, 0.3541, 0.1935], ["Sc", 0.5392, 0.8154, 0.7044], ["Sc", 0.6588, 0.8922, 0.4532], ["Sc", 0.5589, 0.184, 0.2434], ["O", 0.7551, 0.7237, 0.486], ["Sc", 0.3024, 0.9523, 0.9117], ["O", 0.9125, 0.233, 0.4111], ["O", 0.3885, 0.4193, 0.8491]]}, "run_times": ["r²SCAN and HSE06 on the channel's crystal in our DFT code (4 atoms): 11 s on 16 vCPUs (Intel Xeon).", "melt and quench of the insulator on the channel with PET-MAD, 10 runs (292 atoms): 601 to 1,664 s each on 16 vCPUs (AMD EPYC, Intel Xeon).", "r²SCAN relaxation of the stack in our DFT code, 10 runs (382 atoms): 345 to 812 s each on 16 vCPUs (AMD EPYC, Intel Xeon).", "melt, quench and vibrations of the glass with PET-MAD, on its energy's gradient, 6 runs (108 atoms): 1,767 to 1,915 s each on 4 vCPUs (Intel Xeon).", "r²SCAN relaxation of the glass in our DFT code, 6 runs (108 atoms): 91 to 303 s each on 16 vCPUs (AMD EPYC, Intel Xeon).", "levels of the glass in our DFT code, once with HSE06 and twice with dielectric-dependent PBE0, 6 runs (108 atoms): 228 to 357 s each on 16 vCPUs (AMD EPYC)."]}